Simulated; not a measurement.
{"formula": "Ti5AuGa2", "space_group": "I4/mcm", "property": "Mössbauer parameters", "of": {"nucleus": "197Au"}, "method": {"name": "r²SCAN", "program": "dft", "known_error": "Those of linear gold(I) were 11 to 38% too small, and those of square-planar gold(III) up to 1.9 mm/s off, most of all where the measured one is near zero. These runs use the DFT code's usual PAW data, as the ground state did."}, "notes": ["The hyperfine field rests on the calculated magnetic order, leaves out its orbital and dipolar parts, which can be as large, and isn't given as a value. It has hardly been tested at this nucleus, and may be several times off.", "Spin–orbit coupling is left out, which can move the gradients at and beside Au. In our tests it moved some heavy elements' by next to nothing, and Bi's in Bi₂Se₃ by over half.", "The gradients are those of the magnetic state, whose order, uneven filling of the orbitals or slight distortion can give a site a gradient or an asymmetry that the structure's symmetry forbids.", "The line was fitted to shifts from −1.47 to +2.45 mm/s, so one outside that range may be further off.", "The remaining notes are on the crystal's structure and ground state.", "r²SCAN can give a metal moments that are too large, or that the real one lacks, and can choose the wrong order."], "caution": "The crystal's structure or ground state is in some doubt; see the notes after the results.", "structure": {"cell": {"a": 6.935, "c": 11.14}, "sites": [["Ti", "4c", 0, 0, 0], ["Ti", "16l", 0.1582, 0.6582, 0.1567], ["Au", "4a", 0, 0, 0.25], ["Ga", "8h", 0.362, 0.862, 0]], "relaxed_in": "r²SCAN", "starting_structure": "a calculated one from the Alexandria database"}, "values": {"sites": {"Au": {"isomer_shift_mm_per_s": null, "quadrupole_splitting_mm_per_s": 0.71, "Vzz_1e21_V_per_m2": 6.59, "asymmetry": 0.37, "Vzz_axis": "along c (towards a neighbouring Ti)", "contact_hyperfine_field_T": null}}}, "ground_state": {"method": "r²SCAN", "program": "dft", "energy_above_hull_meV_per_atom": 68, "magnetic_order": "antiferromagnetic"}, "notes_on_the_results": {"notes": ["The parameters are for atoms at rest. Velocities are for the γ ray of 77.3 keV. The splitting has the sign of eQVzz, for the ground level's tabulated quadrupole moment Q of +547 mb (Stone, IAEA, INDC(NDS)-0833, 2021).", "At Au the isomer shift comes out as +6.25 mm/s.", "At Au the calculation gives a contact hyperfine field of zero.", "By Löwdin's projections in the DFT code, Au's d orbitals hold 9.47 electrons, and dxy + dx²−y² − (dxz + dyz)/2 − dz² is 0.00, with z along the axis of Vzz. These counts move charge from anions to cations, so they compare only between sites with like neighbours, and to about 0.03 electron. A positive imbalance makes Vzz more positive, but uneven p orbitals, which aren't counted, often outweigh it.", "The isomer shift is against a source in Pt, from the density at the nucleus by a straight line that is fitted to the measured shifts of 12 sites. It misses those by nearly a fifth of their range, so the shift isn't given as a value.", "The remaining notes are on the crystal's structure and ground state.", "In its magnetic order, a distortion strains the crystal by up to 0.2%, which is averaged out in the structure that is given."]}, "run_times": {"this_property": ["r²SCAN single point with electric field gradients (16 atoms, 9×9×9 k-mesh, spin-polarised): 3.8 min on 16 vCPUs (Intel Xeon).", "r²SCAN single point with electric field gradients on a coarser k-mesh as a check (16 atoms, 300 k-points, spin-polarised): 3.2 min on 4 vCPUs (Intel Xeon).", "r²SCAN single point (16 atoms, 300 k-points, spin-polarised): 87 s on 16 vCPUs (Intel Xeon).", "Together these used 96 vCPU-minutes."]}}